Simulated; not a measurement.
{"formula": "MgTaN2", "space_group": "I4_1/amd", "property": "electron–phonon coupling and superconductivity", "method": {"name": "An attempt at harmonic phonons and their coupling to the electrons by linear response in r²SCAN, without spin–orbit coupling, and then at the isotropic Eliashberg equations, with an assumed μ* of 0.13, the conventional value (arXiv:cond-mat/9604124), which we take at the phonons' root mean square energy", "program": "dft", "known_error": "In our tests, several metals that have been made had an imaginary phonon in PBEsol, and of the 48 that didn't, three had one in r²SCAN."}, "notes": ["The DFT code relaxed the crystal again in r²SCAN, where its volume is the same. Linear response gave its harmonic phonons and their coupling to the electrons, on a mesh that stands for a supercell 15 Å wide. The electrons' smearing of 0.4 eV, with which the phonons were calculated, can hide a weak charge-density wave. For the sums over the Fermi surface, the phonons and their coupling were interpolated onto a much denser mesh."], "caution": "Some of these results are doubtful; see the notes after them.", "values": {"electron_phonon_coupling_lambda": null, "superconducting_temperature_K": null}, "structure": {"origin_choice": 2, "cell": {"a": 4.287, "c": 8.845}, "sites": [["Mg", "4a", 0, 0.75, 0.125], ["Ta", "4b", 0, 0.25, 0.375], ["N", "8e", 0, 0.25, 0.1236]], "relaxed_in": "r²SCAN", "starting_structure": "a calculated one from the Materials Project"}, "ground_state": {"method": "r²SCAN", "program": "dft", "energy_above_hull_meV_per_atom": 72, "magnetic_order": "none"}, "notes_on_the_results": {"notes": ["No value is given. In r²SCAN it has an imaginary harmonic phonon, of 10.9i meV at q = (0.6, 0.2, 0) in the reciprocal axes of the cell that is given. The crystal may distort, or be held by its atoms' own motion, or the functional may be wrong. In that phonon, N has 53% of the atoms' mean square displacement and Ta 39%. That displacement is 54% along c and 46% in the plane of a and b. Of the mean square motion between N and its nearest neighbours (Ta and Mg), 26% is along the bonds and the rest across them. There were 3 runs, in which the phonons' mesh, the k-points and the Fermi surface's mesh stood for supercells of the following widths. At 12, 36 and 97 Å, some phonons came out imaginary between the calculated wavevectors, and λ was 1.23. At 15, 30 and 120 Å, some phonons came out imaginary between the calculated wavevectors, and λ was 1.50. At 20, 40 and 121 Å, a calculated phonon was imaginary, at 10.9i meV. The last run that gave numbers is the one at 15, 30 and 120 Å.", "The run's numbers follow all the same. They may be far off.", "Coupling: λ = 1.50, with 0.20 states per eV per atom at r²SCAN's Fermi level. The phonons that couple have a logarithmic mean of 13.9 meV and a root mean square of 25.8 meV, so λ⟨ω²⟩ = 1003 meV². That product goes inversely as the mass of the atoms that move, so it weighs light atoms most, and compares the strength of scattering only between crystals of like masses. The highest phonon is 82.2 meV.", "Phonons under 11.0 meV give half of λ. By wavevector, the 26% of the zone that couples most strongly gives half. The three lowest of the 24 branches give 76%. By the atoms that move, Mg gives 0.09, Ta gives 1.20 and N gives 0.21.", "Transition: the isotropic Eliashberg equations give 16.9 K with an assumed repulsion of μ* = 0.13 at the phonons' root mean square energy, 19.1 K with 0.10 and 14.8 K with 0.16. McMillan's formula gives 16.7 K, and Allen and Dynes's 19.0 K.", "The anisotropic equations, which let the gap vary over the Fermi surface as it can in a clean crystal, and follow the density of states away from the Fermi level, give 19.3 K. At a quarter of that temperature, the middle 90% of the states at the Fermi level have gaps of 0.74 to 4.12 meV, a spread of 107% of their mean. They fall into two groups, with about 25% of the states near 0.86 and the rest near 3.95 meV.", "The coupling makes the electrons 1 + λ = 2.50 times as heavy, and with that their heat capacity over the temperature is γ = 4.63 mJ/(mol K²) per formula unit. The bands alone give a plasma energy of E = 5.6 eV and a Fermi speed of v = 0.78 × 10⁶ m/s, in the mean over directions. Without defects, the London penetration depth is then ħc√(1 + λ)/E = 56 nm. Mitrović's fit gives a superconducting gap of Δ = 3.11 meV for the isotropic transition, and so a coherence length of ħv/(πΔ(1 + λ)) = 21 nm. The isotropic gap and coherence length may be far off in a crystal with two groups of gaps.", "With an eighth of the points on the mesh for the Fermi surface, λ comes out 2% lower, and the transition 0.3 K lower. The full mesh's density of states is within 3% of the converged one. These numbers are from the run at 15, 30 and 120 Å. At q = (0.5, 0, 0.5) in the reciprocal axes of the cell that is given, where a distortion would double the primitive cell, the phonons are merely interpolated, so an instability there could be missed. The usual correction of the interpolated phonons, from a finer mesh of k-points, couldn't be had, so they are interpolated plainly, which can put λ a fifth or more off.", "Its λ is over 1.3, and one so large is often overstated. In our test, three compounds with one got about two to four times the λ that measurements give. Spin–orbit coupling is left out, which may matter with Ta.", "The remaining notes are on the crystal's structure and ground state.", "Learned potentials relaxed some other structures of this formula and put them higher, and DFT didn't calculate them, so one may still be lower."]}, "run_times": {"this_property": ["r²SCAN single point, 2 runs (8 atoms): 6 s (128 k-points) and 6 s (1,024 k-points) on 4 vCPUs (AMD EPYC).", "r²SCAN relaxation (8 atoms, 432 k-points, 5 steps): 7 s on 4 vCPUs (AMD EPYC).", "r²SCAN DFPT electron–phonon coupling with its ground state, Boltzmann resistivity and Eliashberg equations, 2 runs (8 atoms): 9.5 min (256 k-points, 32-point q-mesh, 16,384-point fine k- and q-mesh) and 22 min (432 k-points, 16-point q-mesh, 8,192-point fine k- and q-mesh) on 60 vCPUs (AMD EPYC).", "r²SCAN DFPT electron–phonon coupling with its ground state, Boltzmann resistivity and Eliashberg equations, stopped early after an imaginary phonon (8 atoms, 600 k-points, 75-point q-mesh): 82 s on 60 vCPUs (AMD EPYC).", "Together these used 33 vCPU-hours."]}}